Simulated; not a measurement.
{"material": "amorphous Ga₀.₉Ti₀.₁O₁.₁₃N₀.₂₈ on GaAs", "family": "amorphous insulators on silicon, germanium and other cubic channels", "design": {"channel": "GaAs", "host": "Ga", "guest": "Ti", "share": 0.1, "nitrogen": 0.2}, "what": "one periodic stack of amorphous Ga₀.₉Ti₀.₁O₁.₁₃N₀.₂₈ and GaAs(001), with two interfaces", "formula": "Ga107Ti7As40N21O83", "method": "A stack is periodic, with two abrupt interfaces on GaAs(001), and has no native oxide, interlayer, hydrogen or fixed charge. Both of the channel's faces end in Ga. The insulator has just enough extra anions to take the electrons of the faces' cut bonds. The insulator was melted and quenched between the faces by the learned potential PET-MAD, with every mass set to 25 u, under restraints that keep the channel whole, its back bonds free of anions, the anions apart and the film unpolarised. Then r²SCAN relaxed it for up to about eight steps at one k-point, with the channel's inner planes held, and lined up the two sides by the potentials at their atoms. The insulator's edges are medians over 6 cells of the glass alone, which PET-MAD quenched and r²SCAN relaxed. They are from PBE0 with 1/ε∞ of exact exchange, in one snapshot of PET-MAD's zero-point and 300 K vibrations. The channel's edges are HSE06's at r²SCAN's lattice, with the valence edge raised as spin–orbit coupling raises r²SCAN's. The code is our DFT code, but for the channel's lattice and spin–orbit shift and the glass's ε∞, which are VASP's.", "check_against_measurements": {"summary": "This method failed its check, against internal photoemission from one group on 12 channels and photoemission from seven groups on silicon. Between channels, a change in the insulator's conduction edge over the channel's valence edge was 0.68 eV off (root mean square), where 0.5 was allowed and predicting no change gives 0.70. A change of insulator was 0.69 eV off for electrons, against 0.64, and 0.87 for holes, against 0.92. Without silica, both were about twice as far off as predicting no change. Against internal photoemission, the conduction edges of insulators other than silica lay 0.5 eV too low on silicon, on average, and 0.5 eV too high on germanium. Barriers for holes were 0.7 eV too high on average, and Al₂O₃'s and HfO₂'s on silicon 0.9 to 2.3 eV too high. Nine of the alloy channels weren't compared, SiGe among them. The channel's gap, which the barrier for electrons subtracts, is unchecked, as are the density, the permittivity and the bonds.", "properties": {}}, "caveats": ["The potential feels no long-range field, and it sets where the ions near the interface end up, and so the interface's dipole. Melting eight pairs again in r²SCAN moved their mean barriers by up to 0.7 eV, and the standard errors leave that out.", "A stack has a gap if r²SCAN gives it over 0.3 eV at its one k-point. The others are averaged in, and the mean is unsound if they are the majority.", "By our own rule, a cell is partly crystallised if its cations' strongest Bragg peak is over half a perfect crystal's. Glassy ones have 0.15 to 0.4 of it, and some lie between.", "The hybrid's gaps of these glasses can miss those of real films by about 2 eV either way. Silica's is 9.9 eV against a measured 8.9 (Afanas'ev and Stesmans, 2000)."], "this_stack": {"electron_barrier_ev": 0.056, "hole_barrier_ev": 2.675, "r2scan_gap_at_one_k_point_ev": 1.241}, "mean_of_all_stacks": {"electron_barrier_ev": 0.167, "hole_barrier_ev": 2.562, "percent_with_a_gap": 100.0}, "partly_crystallised": false, "strongest_bragg_peak_of_the_cations": 0.16, "mean_atom_of_the_channel_faces": {"bonds_to_insulator_anions": 1.938, "bonds_to_insulator_cations": 0.375, "bonds_along_the_face": 0.0, "share_with_under_four_bonds": 0.062}, "largest_force_left_ev_angstrom": 0.072, "quench_ps": 14.1, "structure_from_learned_potential": {"lattice_angstrom": [[11.336, 0.0, 0.0], [0.0, 11.336, 0.0], [0.0, 0.0, 34.881]], "sites_fractional": [["Ga", 0.9895, 0.9917, 0.4041], ["Ga", 0.2821, 0.253, 0.3997], ["Ga", 0.0109, 0.503, 0.4132], ["Ga", 0.2319, 0.7437, 0.4111], ["Ga", 0.539, 0.9918, 0.4146], ["Ga", 0.8089, 0.307, 0.4057], ["Ga", 0.4949, 0.4927, 0.4095], ["Ga", 0.7829, 0.7732, 0.4043], ["As", 0.1318, 0.3767, 0.3688], ["As", 0.3892, 0.1029, 0.3652], ["As", 0.1247, 0.8724, 0.3652], ["As", 0.3757, 0.6302, 0.3708], ["As", 0.6377, 0.3829, 0.3682], ["As", 0.8768, 0.1342, 0.3676], ["As", 0.637, 0.8759, 0.3659], ["As", 0.8874, 0.6227, 0.3675], ["Ga", 0.006, 0.2533, 0.326], ["Ga", 0.2509, 0.9993, 0.325], ["Ga", 0.0026, 0.7491, 0.3247], ["Ga", 0.254, 0.5035, 0.3269], ["Ga", 0.5051, 0.2469, 0.3273], ["Ga", 0.753, 0.0069, 0.3252], ["Ga", 0.5007, 0.7512, 0.327], ["Ga", 0.7549, 0.5057, 0.3257], ["As", 0.125, 0.125, 0.2844], ["As", 0.375, 0.375, 0.2844], ["As", 0.125, 0.625, 0.2844], ["As", 0.375, 0.875, 0.2844], ["As", 0.625, 0.125, 0.2844], ["As", 0.875, 0.375, 0.2844], ["As", 0.625, 0.625, 0.2844], ["As", 0.875, 0.875, 0.2844], ["Ga", 0.0, 0.0, 0.2438], ["Ga", 0.25, 0.25, 0.2438], ["Ga", 0.0, 0.5, 0.2438], ["Ga", 0.25, 0.75, 0.2438], ["Ga", 0.5, 0.0, 0.2438], ["Ga", 0.75, 0.25, 0.2438], ["Ga", 0.5, 0.5, 0.2438], ["Ga", 0.75, 0.75, 0.2438], ["As", 0.125, 0.375, 0.2031], ["As", 0.375, 0.125, 0.2031], ["As", 0.125, 0.875, 0.2031], ["As", 0.375, 0.625, 0.2031], ["As", 0.625, 0.375, 0.2031], ["As", 0.875, 0.125, 0.2031], ["As", 0.625, 0.875, 0.2031], ["As", 0.875, 0.625, 0.2031], ["Ga", 0.0, 0.25, 0.1625], ["Ga", 0.25, 0.0, 0.1625], ["Ga", 0.0, 0.75, 0.1625], ["Ga", 0.25, 0.5, 0.1625], ["Ga", 0.5, 0.25, 0.1625], ["Ga", 0.75, 0.0, 0.1625], ["Ga", 0.5, 0.75, 0.1625], ["Ga", 0.75, 0.5, 0.1625], ["As", 0.125, 0.125, 0.1219], ["As", 0.375, 0.375, 0.1219], ["As", 0.125, 0.625, 0.1219], ["As", 0.375, 0.875, 0.1219], ["As", 0.625, 0.125, 0.1219], ["As", 0.875, 0.375, 0.1219], ["As", 0.625, 0.625, 0.1219], ["As", 0.875, 0.875, 0.1219], ["Ga", 0.9947, 0.0058, 0.0823], ["Ga", 0.2482, 0.2531, 0.0778], ["Ga", 0.0044, 0.4948, 0.08], ["Ga", 0.2497, 0.7527, 0.0835], ["Ga", 0.4997, 0.0022, 0.0759], ["Ga", 0.7504, 0.2463, 0.0806], ["Ga", 0.5019, 0.4979, 0.0856], ["Ga", 0.7435, 0.7543, 0.0792], ["As", 0.1303, 0.3843, 0.0341], ["As", 0.3701, 0.1324, 0.0339], ["As", 0.1304, 0.885, 0.0447], ["As", 0.376, 0.6208, 0.0475], ["As", 0.6088, 0.3675, 0.0451], ["As", 0.8742, 0.1216, 0.0371], ["As", 0.6147, 0.8653, 0.0322], ["As", 0.8744, 0.6212, 0.0426], ["Ga", 0.0205, 0.2327, 0.9977], ["Ga", 0.2224, 0.0161, 0.9968], ["Ga", 0.0029, 0.7604, 0.0096], ["Ga", 0.2974, 0.5045, 0.995], ["Ga", 0.471, 0.2914, 0.994], ["Ga", 0.7802, 0.9608, 0.9973], ["Ga", 0.4891, 0.6938, 0.994], ["Ga", 0.7199, 0.5055, 0.01], ["O", 0.7487, 0.0187, 0.9474], ["O", 0.0781, 0.0456, 0.4432], ["O", 0.1678, 0.9193, 0.834], ["N", 0.6643, 0.0665, 0.6593], ["O", 0.4166, 0.8962, 0.8788], ["Ga", 0.534, 0.7746, 0.5917], ["Ga", 0.7788, 0.1349, 0.6294], ["O", 0.6244, 0.6109, 0.9815], ["N", 0.1705, 0.4832, 0.8086], ["Ga", 0.4671, 0.7242, 0.6905], ["Ga", 0.1616, 0.6797, 0.4831], ["Ga", 0.846, 0.7343, 0.6845], ["O", 0.8586, 0.7271, 0.7389], ["O", 0.7853, 0.7105, 0.9233], ["O", 0.8568, 0.4918, 0.9021], ["N", 0.975, 0.694, 0.5768], ["N", 0.5983, 0.9246, 0.5848], ["Ga", 0.2088, 0.4227, 0.5252], ["Ga", 0.5949, 0.46, 0.4971], ["O", 0.7647, 0.2866, 0.6076], ["Ga", 0.5099, 0.7557, 0.8031], ["Ga", 0.1055, 0.9371, 0.8842], ["O", 0.3511, 0.0706, 0.6016], ["Ga", 0.5851, 0.5434, 0.7582], ["N", 0.0366, 0.7998, 0.4956], ["O", 0.275, 0.9004, 0.9615], ["O", 0.1184, 0.6225, 0.4332], ["O", 0.7685, 0.4385, 0.9643], ["Ga", 0.4743, 0.2332, 0.4467], ["Ga", 0.3267, 0.5449, 0.8208], ["O", 0.5403, 0.5712, 0.7064], ["Ga", 0.5695, 0.5366, 0.5885], ["O", 0.7098, 0.9868, 0.8716], ["Ga", 0.7491, 0.3597, 0.8075], ["N", 0.1849, 0.2453, 0.6502], ["Ga", 0.8562, 0.5286, 0.8516], ["Ga", 0.4644, 0.3025, 0.538], ["O", 0.1216, 0.7506, 0.7714], ["O", 0.2357, 0.4099, 0.7223], ["N", 0.1452, 0.4347, 0.574], ["N", 0.735, 0.4586, 0.7604], ["Ga", 0.9733, 0.1683, 0.7578], ["N", 0.913, 0.6377, 0.8163], ["O", 0.5423, 0.1529, 0.886], ["Ga", 0.6525, 0.9064, 0.6436], ["N", 0.2049, 0.0585, 0.9029], ["O", 0.832, 0.3693, 0.6806], ["O", 0.1468, 0.0595, 0.5127], ["O", 0.7576, 0.7239, 0.4544], ["O", 0.9377, 0.9537, 0.5507], ["O", 0.3233, 0.6951, 0.7125], ["O", 0.5639, 0.19, 0.5593], ["O", 0.9328, 0.116, 0.6545], ["O", 0.3961, 0.0979, 0.688], ["Ga", 0.4926, 0.0389, 0.567], ["O", 0.1115, 0.2947, 0.8795], ["O", 0.3937, 0.5247, 0.87], ["O", 0.4352, 0.6491, 0.5861], ["Ga", 0.2962, 0.8203, 0.8497], ["O", 0.1985, 0.7881, 0.8926], ["O", 0.5811, 0.5277, 0.9087], ["O", 0.6408, 0.4712, 0.6319], ["Ga", 0.3981, 0.6073, 0.5343], ["Ga", 0.8445, 0.3469, 0.927], ["O", 0.0323, 0.273, 0.7203], ["N", 0.259, 0.8176, 0.4625], ["O", 0.8992, 0.8571, 0.9813], ["Ga", 0.5576, 0.5537, 0.8557], ["O", 0.6974, 0.4819, 0.8399], ["O", 0.7863, 0.0916, 0.5767], ["O", 0.5521, 0.0927, 0.7411], ["Ti", 0.2757, 0.7685, 0.7557], ["N", 0.3519, 0.6413, 0.9574], ["O", 0.526, 0.3087, 0.4884], ["Ga", 0.4042, 0.871, 0.4892], ["N", 0.3435, 0.7182, 0.8083], ["Ga", 0.1327, 0.9291, 0.4738], ["Ga", 0.3452, 0.987, 0.9188], ["O", 0.8507, 0.6151, 0.6507], ["O", 0.9627, 0.4886, 0.5156], ["Ga", 0.6907, 0.0997, 0.7698], ["Ga", 0.0357, 0.8203, 0.5511], ["O", 0.9581, 0.872, 0.8989], ["O", 0.5761, 0.7205, 0.8517], ["O", 0.9731, 0.2727, 0.9477], ["N", 0.9092, 0.387, 0.439], ["O", 0.7549, 0.9483, 0.7583], ["O", 0.5526, 0.5448, 0.4545], ["Ga", 0.6413, 0.735, 0.4924], ["Ga", 0.1436, 0.9542, 0.7832], ["O", 0.1095, 0.1459, 0.579], ["O", 0.7032, 0.8108, 0.6881], ["N", 0.2851, 0.934, 0.7571], ["Ti", 0.2482, 0.0184, 0.5602], ["Ga", 0.0667, 0.6156, 0.7975], ["N", 0.0022, 0.0096, 0.7655], ["O", 0.5137, 0.7976, 0.6462], ["Ti", 0.6014, 0.1109, 0.9355], ["Ga", 0.5442, 0.44, 0.6731], ["O", 0.4055, 0.402, 0.6523], ["Ga", 0.8757, 0.8184, 0.4793], ["Ga", 0.7665, 0.9272, 0.5652], ["Ga", 0.7507, 0.336, 0.7229], ["O", 0.004, 0.5152, 0.7509], ["O", 0.725, 0.3663, 0.524], ["N", 0.3856, 0.4002, 0.9649], ["Ga", 0.8451, 0.9917, 0.9048], ["O", 0.8112, 0.1967, 0.7451], ["Ga", 0.2302, 0.7489, 0.9438], ["Ga", 0.0237, 0.5407, 0.5691], ["Ti", 0.8211, 0.424, 0.6318], ["O", 0.1223, 0.1254, 0.973], ["O", 0.4966, 0.8535, 0.7258], ["O", 0.4062, 0.354, 0.4166], ["N", 0.498, 0.4663, 0.545], ["N", 0.3803, 0.9895, 0.5284], ["Ga", 0.424, 0.5126, 0.9256], ["O", 0.4877, 0.7387, 0.5128], ["O", 0.8014, 0.8573, 0.6159], ["O", 0.5984, 0.3077, 0.7014], ["Ga", 0.9277, 0.7604, 0.9361], ["Ti", 0.1102, 0.3954, 0.7528], ["Ga", 0.2768, 0.0976, 0.6488], ["Ga", 0.6551, 0.8354, 0.7383], ["O", 0.6939, 0.5902, 0.5133], ["Ga", 0.9964, 0.1025, 0.5432], ["Ga", 0.7195, 0.5686, 0.933], ["O", 0.9834, 0.356, 0.6291], ["Ga", 0.07, 0.3545, 0.8338], ["O", 0.4775, 0.0231, 0.9465], ["O", 0.3057, 0.2761, 0.5306], ["O", 0.5958, 0.2255, 0.9682], ["O", 0.9061, 0.2203, 0.5223], ["O", 0.1792, 0.8819, 0.5673], ["O", 0.6242, 0.7014, 0.7689], ["Ga", 0.1204, 0.2979, 0.5999], ["Ga", 0.9083, 0.8922, 0.7446], ["O", 0.5877, 0.1364, 0.43], ["Ga", 0.2752, 0.3587, 0.6751], ["O", 0.7541, 0.8458, 0.5165], ["Ti", 0.6807, 0.1564, 0.8621], ["Ga", 0.5592, 0.1477, 0.6891], ["Ti", 0.087, 0.1732, 0.913], ["O", 0.0765, 0.2638, 0.7885], ["Ga", 0.0175, 0.2546, 0.6686], ["Ga", 0.5749, 0.8892, 0.8593], ["O", 0.3146, 0.1738, 0.4493], ["Ga", 0.8116, 0.5031, 0.5325], ["O", 0.4853, 0.5204, 0.8004], ["O", 0.9457, 0.8695, 0.6908], ["O", 0.1722, 0.9794, 0.6593], ["O", 0.8843, 0.8871, 0.4287], ["Ga", 0.2228, 0.1923, 0.4912], ["Ga", 0.8297, 0.6923, 0.6026], ["Ga", 0.9615, 0.341, 0.4884], ["O", 0.669, 0.6705, 0.588], ["O", 0.7594, 0.2319, 0.9], ["O", 0.0703, 0.713, 0.9605], ["O", 0.1257, 0.3233, 0.4889], ["N", 0.2554, 0.5751, 0.5106], ["Ga", 0.7379, 0.2348, 0.5546], ["O", 0.5495, 0.9138, 0.8081], ["O", 0.8522, 0.5013, 0.5841], ["Ga", 0.8534, 0.5857, 0.7679], ["N", 0.6875, 0.2064, 0.8116], ["Ga", 0.0187, 0.9796, 0.6619], ["Ga", 0.4151, 0.9989, 0.733], ["O", 0.9051, 0.3805, 0.8293], ["O", 0.5243, 0.8895, 0.4547], ["O", 0.9652, 0.0913, 0.8903]]}, "structure_after_r2scan": {"lattice_angstrom": [[11.336, 0.0, 0.0], [0.0, 11.336, 0.0], [0.0, 0.0, 34.881]], "sites_fractional": [["Ga", 0.9809, 0.9907, 0.4025], ["Ga", 0.2724, 0.2495, 0.3982], ["Ga", 0.0034, 0.5016, 0.4119], ["Ga", 0.2211, 0.7421, 0.4104], ["Ga", 0.5342, 0.9824, 0.417], ["Ga", 0.7995, 0.3065, 0.4041], ["Ga", 0.4843, 0.4897, 0.4077], ["Ga", 0.7765, 0.7704, 0.4028], ["As", 0.1265, 0.3759, 0.3682], ["As", 0.3842, 0.0991, 0.3654], ["As", 0.1186, 0.8718, 0.3646], ["As", 0.3678, 0.6301, 0.3702], ["As", 0.6308, 0.3817, 0.3675], ["As", 0.8701, 0.1342, 0.3668], ["As", 0.6305, 0.8744, 0.3659], ["As", 0.8822, 0.6215, 0.3667], ["Ga", 0.0027, 0.2515, 0.3257], ["Ga", 0.2479, 0.9963, 0.3247], ["Ga", 0.9994, 0.7465, 0.3243], ["Ga", 0.2509, 0.5016, 0.3264], ["Ga", 0.5016, 0.2439, 0.3274], ["Ga", 0.7495, 0.0043, 0.325], ["Ga", 0.4969, 0.7488, 0.3268], ["Ga", 0.7521, 0.5029, 0.3252], ["As", 0.125, 0.125, 0.2844], ["As", 0.375, 0.375, 0.2844], ["As", 0.125, 0.625, 0.2844], ["As", 0.375, 0.875, 0.2844], ["As", 0.625, 0.125, 0.2844], ["As", 0.875, 0.375, 0.2844], ["As", 0.625, 0.625, 0.2844], ["As", 0.875, 0.875, 0.2844], ["Ga", 0.0, 0.0, 0.2438], ["Ga", 0.25, 0.25, 0.2438], ["Ga", 0.0, 0.5, 0.2438], ["Ga", 0.25, 0.75, 0.2438], ["Ga", 0.5, 0.0, 0.2438], ["Ga", 0.75, 0.25, 0.2438], ["Ga", 0.5, 0.5, 0.2438], ["Ga", 0.75, 0.75, 0.2438], ["As", 0.125, 0.375, 0.2031], ["As", 0.375, 0.125, 0.2031], ["As", 0.125, 0.875, 0.2031], ["As", 0.375, 0.625, 0.2031], ["As", 0.625, 0.375, 0.2031], ["As", 0.875, 0.125, 0.2031], ["As", 0.625, 0.875, 0.2031], ["As", 0.875, 0.625, 0.2031], ["Ga", 0.0, 0.25, 0.1625], ["Ga", 0.25, 0.0, 0.1625], ["Ga", 0.0, 0.75, 0.1625], ["Ga", 0.25, 0.5, 0.1625], ["Ga", 0.5, 0.25, 0.1625], ["Ga", 0.75, 0.0, 0.1625], ["Ga", 0.5, 0.75, 0.1625], ["Ga", 0.75, 0.5, 0.1625], ["As", 0.125, 0.125, 0.1219], ["As", 0.375, 0.375, 0.1219], ["As", 0.125, 0.625, 0.1219], ["As", 0.375, 0.875, 0.1219], ["As", 0.625, 0.125, 0.1219], ["As", 0.875, 0.375, 0.1219], ["As", 0.625, 0.625, 0.1219], ["As", 0.875, 0.875, 0.1219], ["Ga", 0.9939, 0.0065, 0.0819], ["Ga", 0.2478, 0.2538, 0.0777], ["Ga", 0.0032, 0.4962, 0.0799], ["Ga", 0.2487, 0.7537, 0.0833], ["Ga", 0.4985, 0.0028, 0.0759], ["Ga", 0.7499, 0.2466, 0.0804], ["Ga", 0.501, 0.4986, 0.0852], ["Ga", 0.7427, 0.7547, 0.0792], ["As", 0.1296, 0.386, 0.0335], ["As", 0.3689, 0.1328, 0.0333], ["As", 0.1295, 0.8857, 0.044], ["As", 0.374, 0.6217, 0.0471], ["As", 0.6076, 0.3672, 0.0445], ["As", 0.8731, 0.123, 0.0363], ["As", 0.6126, 0.8656, 0.0318], ["As", 0.8725, 0.6218, 0.0417], ["Ga", 0.0192, 0.2346, 0.9969], ["Ga", 0.2193, 0.0178, 0.9961], ["Ga", 0.0, 0.7622, 0.0092], ["Ga", 0.2941, 0.5048, 0.995], ["Ga", 0.4685, 0.2931, 0.9937], ["Ga", 0.7771, 0.9632, 0.9971], ["Ga", 0.4864, 0.6967, 0.9937], ["Ga", 0.7171, 0.5073, 0.0095], ["O", 0.7433, 0.0196, 0.9466], ["O", 0.0697, 0.0468, 0.4413], ["O", 0.1578, 0.9202, 0.8332], ["N", 0.6452, 0.0701, 0.6566], ["O", 0.4109, 0.9013, 0.8772], ["Ga", 0.5144, 0.7765, 0.5898], ["Ga", 0.7596, 0.139, 0.6267], ["O", 0.6209, 0.6124, 0.9811], ["N", 0.1613, 0.4869, 0.807], ["Ga", 0.4541, 0.7279, 0.6893], ["Ga", 0.1452, 0.6819, 0.4822], ["Ga", 0.8297, 0.7403, 0.6827], ["O", 0.8472, 0.7308, 0.737], ["O", 0.781, 0.7127, 0.9227], ["O", 0.8507, 0.4937, 0.9004], ["N", 0.9509, 0.6934, 0.5735], ["N", 0.5777, 0.927, 0.583], ["Ga", 0.1907, 0.4222, 0.5236], ["Ga", 0.5742, 0.4665, 0.4962], ["O", 0.7448, 0.2901, 0.6047], ["Ga", 0.5014, 0.7576, 0.8024], ["Ga", 0.099, 0.9395, 0.8839], ["O", 0.3299, 0.0754, 0.6002], ["Ga", 0.5746, 0.5469, 0.7565], ["N", 0.0195, 0.8016, 0.494], ["O", 0.2693, 0.9028, 0.9602], ["O", 0.1085, 0.6226, 0.4319], ["O", 0.7649, 0.4412, 0.9634], ["Ga", 0.4603, 0.2297, 0.4464], ["Ga", 0.3187, 0.5481, 0.8199], ["O", 0.526, 0.5739, 0.7049], ["Ga", 0.55, 0.5387, 0.5879], ["O", 0.7039, 0.9901, 0.8705], ["Ga", 0.7393, 0.3634, 0.8056], ["N", 0.1625, 0.2509, 0.6491], ["Ga", 0.848, 0.5306, 0.8501], ["Ga", 0.445, 0.3053, 0.5364], ["O", 0.1111, 0.7558, 0.7703], ["O", 0.2223, 0.4154, 0.7204], ["N", 0.1264, 0.4358, 0.5721], ["N", 0.7246, 0.462, 0.758], ["Ga", 0.9625, 0.1717, 0.7568], ["N", 0.9034, 0.6383, 0.8141], ["O", 0.5386, 0.1561, 0.8856], ["Ga", 0.6336, 0.9096, 0.6414], ["N", 0.1998, 0.0616, 0.9011], ["O", 0.8257, 0.3601, 0.6781], ["O", 0.1269, 0.0608, 0.5117], ["O", 0.7429, 0.7251, 0.4526], ["O", 0.918, 0.9551, 0.5496], ["O", 0.3119, 0.6978, 0.7123], ["O", 0.5453, 0.1922, 0.5569], ["O", 0.913, 0.124, 0.6523], ["O", 0.3796, 0.1036, 0.6862], ["Ga", 0.4726, 0.0429, 0.5657], ["O", 0.102, 0.2971, 0.8781], ["O", 0.3873, 0.5282, 0.8689], ["O", 0.4153, 0.6496, 0.5868], ["Ga", 0.2889, 0.8243, 0.849], ["O", 0.1939, 0.7908, 0.892], ["O", 0.5755, 0.5327, 0.9079], ["O", 0.6246, 0.4728, 0.6311], ["Ga", 0.3767, 0.6077, 0.5351], ["Ga", 0.8418, 0.3503, 0.9264], ["O", 0.02, 0.2777, 0.7194], ["N", 0.2441, 0.8182, 0.4618], ["O", 0.8956, 0.8593, 0.981], ["Ga", 0.5506, 0.5573, 0.8551], ["O", 0.6887, 0.4856, 0.8381], ["O", 0.7652, 0.0946, 0.5743], ["O", 0.538, 0.0961, 0.7395], ["Ti", 0.266, 0.773, 0.755], ["N", 0.3479, 0.6435, 0.957], ["O", 0.5056, 0.3147, 0.4869], ["Ga", 0.3857, 0.8678, 0.4901], ["N", 0.3349, 0.7226, 0.8074], ["Ga", 0.117, 0.9299, 0.4729], ["Ga", 0.3389, 0.9899, 0.918], ["O", 0.8329, 0.6197, 0.6493], ["O", 0.9424, 0.4917, 0.514], ["Ga", 0.6768, 0.1046, 0.7686], ["Ga", 0.0152, 0.8215, 0.5495], ["O", 0.9521, 0.8732, 0.8979], ["O", 0.5709, 0.7237, 0.8503], ["O", 0.97, 0.2756, 0.947], ["N", 0.8986, 0.3883, 0.4369], ["O", 0.7408, 0.9541, 0.7559], ["O", 0.5333, 0.5479, 0.4529], ["Ga", 0.6176, 0.7452, 0.4883], ["Ga", 0.1288, 0.9523, 0.7826], ["O", 0.0885, 0.1478, 0.5778], ["O", 0.6862, 0.8153, 0.6867], ["N", 0.2715, 0.9379, 0.756], ["Ti", 0.2279, 0.0202, 0.5589], ["Ga", 0.0573, 0.6184, 0.7957], ["N", 0.9907, 0.0116, 0.7632], ["O", 0.4958, 0.8016, 0.6447], ["Ti", 0.5967, 0.1112, 0.9351], ["Ga", 0.5281, 0.4421, 0.6723], ["O", 0.3907, 0.4001, 0.6513], ["Ga", 0.8582, 0.8202, 0.4779], ["Ga", 0.7453, 0.9303, 0.5628], ["Ga", 0.7403, 0.3383, 0.7207], ["O", 0.9944, 0.5198, 0.7488], ["O", 0.7071, 0.3727, 0.5212], ["N", 0.3828, 0.4019, 0.9646], ["Ga", 0.8394, 0.9931, 0.904], ["O", 0.7994, 0.1996, 0.7439], ["Ga", 0.2256, 0.7505, 0.9434], ["Ga", 0.0044, 0.5409, 0.5669], ["Ti", 0.802, 0.4265, 0.6285], ["O", 0.1199, 0.1276, 0.972], ["O", 0.4808, 0.8591, 0.724], ["O", 0.4005, 0.3474, 0.4132], ["N", 0.4788, 0.4684, 0.5442], ["N", 0.3602, 0.9919, 0.5272], ["Ga", 0.4195, 0.5157, 0.9255], ["O", 0.4667, 0.739, 0.5148], ["O", 0.7811, 0.8607, 0.6136], ["O", 0.5868, 0.3109, 0.6999], ["Ga", 0.9227, 0.7634, 0.936], ["Ti", 0.0994, 0.399, 0.7516], ["Ga", 0.2569, 0.1047, 0.6476], ["Ga", 0.6387, 0.8425, 0.7369], ["O", 0.6711, 0.5994, 0.5117], ["Ga", 0.975, 0.1043, 0.5423], ["Ga", 0.714, 0.5718, 0.9328], ["O", 0.9637, 0.3628, 0.6254], ["Ga", 0.0616, 0.3566, 0.8324], ["O", 0.4718, 0.0243, 0.9455], ["O", 0.2867, 0.2769, 0.529], ["O", 0.5921, 0.2275, 0.9669], ["O", 0.8855, 0.2223, 0.5206], ["O", 0.1589, 0.8838, 0.5657], ["O", 0.611, 0.7061, 0.7663], ["Ga", 0.1009, 0.2998, 0.5986], ["Ga", 0.8928, 0.8967, 0.7428], ["O", 0.574, 0.1264, 0.4345], ["Ga", 0.2571, 0.3611, 0.6731], ["O", 0.7343, 0.8522, 0.5139], ["Ti", 0.6758, 0.1605, 0.8615], ["Ga", 0.5439, 0.1516, 0.6876], ["Ti", 0.0821, 0.1756, 0.9122], ["O", 0.0677, 0.2661, 0.7872], ["Ga", 0.9878, 0.2685, 0.6678], ["Ga", 0.569, 0.8932, 0.8579], ["O", 0.2989, 0.176, 0.4485], ["Ga", 0.7904, 0.5125, 0.5297], ["O", 0.4762, 0.5249, 0.7987], ["O", 0.9265, 0.8777, 0.6889], ["O", 0.1534, 0.9866, 0.6591], ["O", 0.8745, 0.8867, 0.4268], ["Ga", 0.2026, 0.1928, 0.4895], ["Ga", 0.8091, 0.6959, 0.6012], ["Ga", 0.9421, 0.3438, 0.4871], ["O", 0.6484, 0.6725, 0.5875], ["O", 0.7574, 0.2348, 0.8986], ["O", 0.0657, 0.7155, 0.9597], ["O", 0.1063, 0.3245, 0.4874], ["N", 0.2359, 0.576, 0.5101], ["Ga", 0.7191, 0.239, 0.5514], ["O", 0.5417, 0.9163, 0.8066], ["O", 0.8286, 0.5023, 0.5821], ["Ga", 0.8431, 0.5888, 0.7658], ["N", 0.6754, 0.2109, 0.8105], ["Ga", 0.0002, 0.9908, 0.6615], ["Ga", 0.3991, 0.0042, 0.7311], ["O", 0.8961, 0.383, 0.8269], ["O", 0.5178, 0.8744, 0.4574], ["O", 0.9607, 0.0923, 0.8903]]}, "definitions": "The barrier for holes is the channel's valence edge less the insulator's, and that for electrons is the insulator's conduction edge less the channel's. By our own rule, the glass's valence edge passes over one filled level for every 20 anions, which in oxides usually puts it 0.2 to 0.7 eV under the highest, and with nitrogen can put it further. Its conduction edge passes over up to as many empty levels that are spread over fewer than ten atoms.", "run_times": ["r²SCAN and HSE06 on the channel's crystal in our DFT code (8 atoms): 46 s on 16 vCPUs (Intel Xeon).", "melt, quench and vibrations of the glass with PET-MAD, 6 runs (123 atoms): 1,016 to 3,246 s each on 4 vCPUs (AMD EPYC, Intel Xeon).", "r²SCAN relaxation of the glass in our DFT code, 6 runs (123 atoms): 162 to 761 s each on 16 vCPUs (AMD EPYC, Intel Xeon).", "levels of the glass in our DFT code, once with HSE06 and twice with dielectric-dependent PBE0, 6 runs (123 atoms): 412 to 1,396 s each on 16 vCPUs (AMD EPYC, Intel Xeon).", "melt and quench of the insulator on the channel with PET-MAD, 10 runs (258 atoms): 1,329 to 2,389 s each on 16 vCPUs (AMD EPYC).", "r²SCAN relaxation of the stack in our DFT code, 10 runs (258 atoms): 232 to 903 s each on 16 vCPUs (AMD EPYC, Intel Xeon)."]}